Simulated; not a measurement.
{"formula": "Ta", "space_group": "Im-3m", "property": "electron–phonon coupling and superconductivity", "method": {"name": "Harmonic phonons and their coupling to the electrons by linear response in r²SCAN, without spin–orbit coupling, and then the isotropic Eliashberg equations, with an assumed μ* of 0.13, the conventional value (arXiv:cond-mat/9604124), which we take at the phonons' root mean square energy", "program": "dft", "known_error": "In our tests on 39 superconductors it gave 0.3 to 5.5 times the measured transition temperature, and typically 1.3 times, on 20 its λ was typically 1.5 times the value inferred from experiment, and a few metals that hardly superconduct, or don't, got transitions of up to 12 K."}, "notes": ["The mesh of phonons stands for a supercell 14 Å wide. The electrons' smearing of 0.4 eV, with which the phonons were calculated, can hide a weak charge-density wave.", "Spin–orbit coupling is left out, which may matter with Ta.", "Our own script gets the gap at 0 K, which is Δ and not 2Δ, from the isotropic transition by Mitrović's fit, the coherence length from that gap, and the penetration depth from λ and the plasma energy, as means over directions for a crystal without defects.", "The remaining notes are on the crystal's structure and ground state.", "A real form can lie above another if it is made at high pressure or temperature. DFT can also misrank two forms, as r²SCAN puts rutile above anatase, and hcp Co above bcc."], "caution": "The crystal's structure or ground state is in some doubt; see the notes after the results.", "structure": {"cell": {"a": 3.305}, "sites": [["Ta", "2a", 0, 0, 0]], "relaxed_in": "r²SCAN", "starting_structure": "a measured one from the Crystallography Open Database"}, "values": {"electron_phonon_coupling_lambda": 1.02, "most_strongly_coupled_share_of_the_zone_that_gives_half_of_lambda_percent": 42, "superconducting_temperature_K": 8.7, "superconducting_temperature_at_other_mu_star_K": {"0.10": 10, "0.16": 7.2}, "superconducting_temperature_anisotropic_K": 9.0, "superconducting_temperature_by_mcmillans_formula_K": 8.8, "superconducting_temperature_by_allen_and_dynes_formula_K": 9.2, "superconducting_gap_meV": 1.5, "gap_spread_percent": 27, "london_penetration_depth_nm": 32, "coherence_length_nm": 47, "sommerfeld_coefficient_with_phonon_enhancement_mJ_per_K2_per_mol_of_formula_units": 5.8, "states_of_both_spins_at_fermi_level_per_eV_per_atom": 1.22, "plasma_energy_eV": 8.9, "root_mean_square_fermi_speed_1e6_m_per_s": 0.67, "coupling_weighted_logarithmic_mean_phonon_energy_meV": 12, "coupling_weighted_root_mean_square_phonon_energy_meV": 14, "lambda_times_mean_square_phonon_energy_meV2": 190, "phonon_energy_below_which_half_of_lambda_lies_meV": 13, "highest_phonon_energy_meV": 21}, "measured": ["The measured resistivity is 12.6 μΩ cm, the value for large thicknesses, at 294 K, on a single-crystal film (Guan, thesis, 2013).", "The measured electron–phonon coupling is 0.78, by tunnelling (quoted by Savrasov and Savrasov, arXiv:cond-mat/9604124, 1996).", "The measured superconducting critical temperature is 4.47 K (quoted by Walter et al., arXiv:cond-mat/0309561, 2003).", "The measured Sommerfeld coefficient is 5.87 mJ/K² per mole of formula units (quoted by Krnel et al., Materials, 2022).", "A measured resistivity includes scattering by defects, and in a magnet by spins.", "The coupling isn't measured directly. It is fitted to a tunnelling spectrum, or worked out from the critical temperature with an assumed Coulomb repulsion.", "A measured coefficient includes the enhancement of the electrons' mass by phonons and by spin fluctuations.", "Measured: Sommerfeld coefficient 6.15 mJ/(K²·mol of atoms).", "Measured: Sommerfeld coefficient 6.2 mJ/(K²·mol of atoms).", "Measured: Sommerfeld coefficient 5.69 mJ/(K²·mol of atoms).", "Measured: electron–phonon coupling constant 0.68 (tunnelling).", "Measured: electron–phonon coupling constant 0.69 (tunnelling).", "Measured: plasma energy 7.2 eV (295 K, Drude fit).", "Measured: plasma energy 6.2 eV.", "Measured: superconducting temperature 4.38 K (zero magnetic field).", "Measured: superconducting temperature 4.38 K (zero field).", "Measured: superconducting temperature 4.47 K (bcc)."], "ground_state": {"method": "r²SCAN", "program": "dft", "energy_above_hull_meV_per_atom": 9, "magnetic_order": "none"}, "notes_on_the_results": {"notes": ["The anisotropic transition temperature is from equations that let the gap vary over the Fermi surface, and follow the density of states away from the Fermi level. At a quarter of that temperature, the middle 90% of the states at the Fermi level have gaps of 1.25 to 1.64 meV, a spread of 27% of their mean.", "With an eighth of the points on the mesh for the Fermi surface, λ comes out 2% higher, and the transition 0.4 K higher. The full mesh's density of states is within 3% of the converged one. The phonons' own mesh wasn't refined. The phonons were calculated directly at none of the wavevectors that would double the primitive cell, so an instability there could be missed.", "The remaining notes are on the crystal's structure and ground state.", "The crystal lies 9 meV per atom above another structure of this formula, a measured one (COD 2105715) in space group P-42_1m."]}, "run_times": {"this_property": ["r²SCAN single point (1 atom, 8×8×8 k-mesh): 1 s on 4 vCPUs (AMD EPYC).", "r²SCAN relaxation, 2 runs (1 atom): 3 s (17×17×17 k-mesh, 2 steps) and 7 s (23×23×23 k-mesh, 4 steps) on 4 vCPUs (AMD EPYC).", "r²SCAN DFPT electron–phonon coupling with its ground state, Boltzmann resistivity and Eliashberg equations (1 atom, 15×15×15 k-mesh, 5×5×5 q-mesh, 42×42×42 fine k- and q-mesh): 8.3 min on 16 vCPUs (AMD EPYC).", "Together these used 2.2 vCPU-hours."]}}